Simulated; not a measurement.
{"formula": "SrLu2O4", "space_group": "Pnma", "property": "surface energy and band edges", "of": {"face": "(0 0 1)", "termination": "O, with O at 0.56 Å and Sr at 0.78 Å beneath it as cut"}, "method": {"name": "r²SCAN on a slab, with HSE06 for the band edges that are marked so", "program": "dft", "known_error": "In our tests on ten faces, ionisation energies were on average 0.4 eV off in HSE06 and 0.8 in r²SCAN, and up to 1.1 and 1.7 too low (MgO), and seven faces' affinities 0.3 and 0.4 eV off on average, and up to 0.9 and 1.2; the surface energy is untested."}, "notes": ["The band edges are the crystal's own, and leave out the face's states in the gap.", "The cut breaks 18.1 Sr–O (2.71 to 2.81 Å) and 6.0 Lu–O (2.21 Å) bonds per nm², for the two new faces together.", "The slab is bare and stoichiometric. A learned potential (PET-OMat) chose its cut and starting positions, from which r²SCAN relaxed it, with its middle held. A reconstruction may have been missed.", "The remaining notes are on the crystal's structure and ground state.", "The gap in r²SCAN is typically 20 to 30% too narrow, by our tests."], "caution": "The crystal's structure or ground state is in some doubt; see the notes after the results.", "values": {"surface_energy_J_per_m2": 1.16, "ionisation_energy_eV": 5.34, "electron_affinity_eV": 1.27, "ionisation_energy_hse06_eV": 6.21, "electron_affinity_hse06_eV": 0.91, "gap_at_face_eV": 3.14, "filled_surface_states_above_valence_top_eV": 0.29, "empty_surface_states_below_conduction_bottom_eV": 0.64, "tensile_surface_stress_averaged_over_directions_N_per_m": -0.3, "outer_atoms_move_out_from_slab_middle_A": {"O": -0.19}}, "structure": {"cell": {"a": 9.965, "b": 3.331, "c": 11.73}, "sites": [["Sr", "4c", 0.2462, 0.25, 0.1508], ["Lu", "4c", 0.0739, 0.25, 0.3883], ["Lu", "4c", 0.0786, 0.25, 0.8912], ["O", "4c", 0.0757, 0.25, 0.5762], ["O", "4c", 0.2902, 0.25, 0.8306], ["O", "4c", 0.3776, 0.25, 0.521], ["O", "4c", 0.4816, 0.25, 0.2832]], "relaxed_in": "r²SCAN", "starting_structure": "a calculated one from the Open Quantum Materials Database", "slab": {"atoms": 56, "thickness_A": 23.5, "surface_cell": {"a": 3.33, "b": 9.96, "gamma": 90.0}}}, "ground_state": {"method": "r²SCAN", "program": "dft", "energy_above_hull_meV_per_atom": 0, "magnetic_order": "none"}, "notes_on_the_results": {"notes": ["The remaining notes are on the crystal's structure and ground state.", "Learned potentials relaxed some other structures of this formula and put them higher, and DFT didn't calculate them, so one may still be lower."]}, "run_times": {"this_property": ["The learned potential PET-OMat, first guess at the structure, which DFT may not use (28 atoms): 11 s on 4 vCPUs (AMD EPYC).", "The learned potential PET-OMat, screening and relaxations of candidate slabs, 4 runs: from 2.0 min (at most 128 atoms, 1 face) to 9.4 min (at most 128 atoms, 13 faces) on 16 vCPUs (AMD EPYC), summing to 20 min.", "r²SCAN relaxation in a fixed cell, 5 runs (cell with vacuum): from 21 s (28 atoms, 10 k-points, 6 steps) to 4.4 min (168 atoms, 6 k-points, 5 steps) on 16 vCPUs (AMD EPYC), summing to 10 min.", "r²SCAN single point, 4 runs (28 atoms): from 24 s (63 k-points) to 47 s (21 k-points, cell with vacuum) on 4 vCPUs (AMD EPYC), summing to 2.2 min.", "r²SCAN single point, 7 runs: from 17 s (56 atoms, 24 k-points) to 3.9 min (168 atoms, 8 k-points, cell with vacuum) on 16 vCPUs (AMD EPYC), summing to 9.9 min.", "r²SCAN single point with band energies, 2 runs (cell with vacuum): 89 s (56 atoms, 21 k-points, bands at 23 k-points) and 10 min (168 atoms, 8 k-points, bands at 14 k-points) on 16 vCPUs (AMD EPYC).", "r²SCAN single point with band energies, 2 runs (28 atoms, bands at 1 k-point): 12 s (12 k-points) and 16 s (24 k-points) on 4 vCPUs (AMD EPYC).", "HSE06 single point, 3 runs: from 17 s (28 atoms, 12 k-points) to 5.3 min (112 atoms, 4 k-points, cell with vacuum) on 16 vCPUs (AMD EPYC), summing to 6.6 min.", "Together these used 16 vCPU-hours.", "These runs were for 4 cuts of its faces together."]}}